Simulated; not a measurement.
{"formula": "Cd3BeS4", "space_group": "P-43m", "property": "point defect", "of": {"defect": "interstitial Cd"}, "method": {"name": "r²SCAN supercell at one k-point, searched from several starting structures in PBEsol, corrected for its size, and set against HSE06's band edges", "program": "VASP 6.6.1, with our DFT code for the band edges and the permittivity, and pydefect 0.10.1 for the correction"}, "notes": ["Only its likeliest places were calculated, so a lower one may have been missed. Only the nearest neighbours are listed, so longer bonds may be left out. HSE06 often makes so wide a gap too narrow, by a few tenths of an eV or, in the widest, by over 2 eV, so levels may lie further from one edge or both than is given, and one just inside the true gap may be missed. The edges' error also passes into the formation energies of charged states, and of those with a shallow or localised carrier.", "The remaining notes are on the crystal's structure and ground state.", "The gap in r²SCAN is typically 20 to 30% too narrow, by our tests."], "caution": "Some of these results are doubtful; see the notes after them.", "structure": {"cell": {"a": 5.616}, "sites": [["Cd", "3c", 0, 0.5, 0.5], ["Be", "1a", 0, 0, 0], ["S", "4e", 0.2216, 0.2216, 0.2216]], "relaxed_in": "r²SCAN", "starting_structure": "a calculated one from the Alexandria database"}, "values": {"host_band_gap_eV": 2.76, "stable_charges": [2, 0], "further_charges_may_be_stable": true, "transition_levels": [{"charges": "+2/0", "above_valence_band_eV": 1.95, "below_conduction_band_eV": 0.81}], "formation_energy_with_fermi_level_at_valence_band_top_eV": {"+2": -1.17, "0": 2.73, "-1": 6.17}, "formation_energy_with_fermi_level_in_mid_gap_eV": 1.59, "growth_for_these_energies": {"favours_the_defect": "most", "chemical_potentials_from_elements_at_0_K_eV": {"Cd": 0.0}, "in_equilibrium_with": ["the phases into which the crystal would decompose, in its place", "elemental Cd"]}, "opposite_growth": {"chemical_potentials_from_elements_at_0_K_eV": {"Cd": -1.62}, "in_equilibrium_with": ["the phases into which the crystal would decompose, in its place", "elemental S", "solid CdS from the Materials Project"], "adds_to_formation_energy_eV": 1.62}}, "ground_state": {"method": "r²SCAN", "program": "our DFT code", "energy_above_hull_meV_per_atom": 51, "magnetic_order": "none"}, "notes_on_the_results": {"notes": ["Charges from +2 to −4 were calculated, in a supercell of 48 atoms whose images lie 9.7 Å apart. There, at one mean-value k-point, away from Γ, VASP relaxed 16 defect structures with PBEsol, and then, with r²SCAN, the best at each charge that the defect held. A relaxation stops, often at its first step in the second functional, once it is predicted to gain under 4 meV more in the first or 8 meV in the second, and that gain is counted. One that runs out of steps may have up to 50 meV left. The size correction (after Kumagai and Oba) uses a static permittivity of 9.0.", "Aligned by the mean electrostatic potential, HSE06's valence-band top lies 0.42 eV below r²SCAN's, and its conduction-band bottom 0.16 eV above r²SCAN's, whose gap is 2.18 eV with the supercell's settings. Unless it is said below, a deep level stays put while those edges move, so its depth changes by that edge's shift.", "The level (+2/0) is where those two charges cross, but the charge +1 may be stable between them, since the search for a trapped electron found only one that has at most a quarter of its orbital on any one atom, and whose depth this method can't give. Such a carrier can still be a small polaron that one atom shares with its neighbours. By r²SCAN or r²SCAN+rVV10, with the self-interaction taken out, most that we examined had over two thirds of their orbital on seven atoms. The charge of 0 may not be stable at all, since the state at a charge of +1 may lie lower.", "At a charge of +2, it has 4 S at 2.48 Å and 2 Be at 2.94 Å. At a charge of 0, it has 6 Cd at 2.84 to 2.90 Å and 4 S at 2.91 Å.", "These energies put the crystal 51 meV per atom above its competing phases of other formulas, so it is taken as level with them, which narrows the chemical potentials' range or fixes them.", "These further numbers aren't settled. A state at a charge of +1 isn't counted, since a carrier might trap itself more deeply. If it is counted, then by r²SCAN's own states, at +2, +1, 0, −1, −2, −3 and −4, the metastable (+2/+1) lies 0.63 eV below the conduction-band bottom. At a charge of +1 the search for a trapped electron found one that is bound by 0.56 eV, but only 24% of it lies on its leading atom. The distortion that traps the electron costs 1.07 eV, so that its light would peak at 1.13 eV.", "With the Fermi level at the valence-band top, the formation energy is 9.75 eV at a charge of −2, 13.41 eV at −3 and 16.95 eV at −4. By these runs those charges are never stable, and in a larger cell the defect may not keep them.", "With the Fermi level less than 0.58 eV above the valence-band top its energy is below zero, so it would form until it had pushed the Fermi level back. No growth is in equilibrium with so unstable a crystal. Its own atoms' chemical potentials are on average 0.05 eV higher than those that are used, and one element's may be many times that, which would shift the formation energies, but not the levels."], "on_the_method": {"known_error": "This sort of defect wasn't checked systematically, but donors' levels deeper than 0.1 eV were 0.4 eV from measured ones on average, and anion vacancies' 0.6 eV; formation energies were 0.5 eV off for Schottky and Frenkel pairs, nearly all in halides, and a like calculation of neutral oxygen vacancies was 0.8 eV off."}}, "run_times": {"this_property": ["Our DFT code, r²SCAN single point (8 atoms, 54 k-points): 6 s on 4 vCPUs (AMD EPYC).", "Our DFT code, HSE06 single point with band energies (8 atoms, 54 k-points, bands at 2 k-points): 23 s on 16 vCPUs (AMD EPYC).", "Our DFT code, r²SCAN single point with band energies (8 atoms, 5×5×5 k-mesh, bands at 4 k-points): 6 s on 4 vCPUs (AMD EPYC).", "Our DFT code, r²SCAN DFPT Γ-point phonons, permittivity and Born charges with their ground state (8 atoms, 5×5×5 k-mesh, further k-points of its own for the field's response): 24 s on 16 vCPUs (AMD EPYC).", "pydefect, finite-size charge corrections, 24 runs: 2 to 3 s each on 4 vCPUs, summing to 52 s.", "Its runs, timed or not, include those on the perfect crystal, and any on an element, but not those behind its hull of competing phases."]}}